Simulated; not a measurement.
{"formula": "Nb3Cl8", "space_group": "P-3m1", "property": "effective masses", "method": {"name": "r²SCAN+rVV10 without spin–orbit coupling or phonons, as the bare bands' conductivity masses, averaged over each edge's carriers at 300 K", "program": "The DFT code and BoltzTraP2 26.3.1", "known_error": "We have no test on magnets or on bands as narrow as its electrons' and holes', whose masses depend strongly on the functional, and whose real carriers often hop as small polarons."}, "notes": ["A carrier's mass is the harmonic mean over directions.", "The distance to the next band is the least at one k-point, among the states within 0.1 eV of the edge.", "The moments are held in their order, which a real crystal may have lost at 300 K. Another order, even of nearly the same energy, can halve or double a heavy mass.", "Values are capped at 50 mₑ. A heavier mass is only rough, and the interpolation's noise can make it far too light.", "The remaining notes are on the crystal's structure and ground state.", "r²SCAN+rVV10 can choose the wrong magnetic order, or give one to a crystal that really has none."], "caution": "Some of these results are doubtful; see the notes after them.", "structure": {"cell": {"a": 6.74, "c": 12.266}, "sites": [["Nb", "6i", 0.4714, 0.5286, 0.2465], ["Cl", "2d", "1/3", "2/3", 0.0971], ["Cl", "2d", "1/3", "2/3", 0.6437], ["Cl", "6i", 0.1643, 0.8357, 0.8636], ["Cl", "6i", 0.168, 0.832, 0.3804]], "relaxed_in": "r²SCAN+rVV10", "starting_structure": "a calculated one from the Materials Project"}, "values": {"electron_mass_mₑ": 6.8, "electron_masses_by_direction_mₑ": {"in the ab plane": 4.5, "along c": "over 50"}, "electron_density_of_states_mass_mₑ": 9.7, "effective_density_of_conduction_states_at_300_K_per_cm3": 7.5e+20, "conduction_bottom_at": "M", "distance_to_the_next_conduction_band_of_its_spin_eV": 0.28, "hole_mass_mₑ": 5.1, "hole_masses_by_direction_mₑ": {"in the ab plane": 3.7, "along c": 20}, "hole_density_of_states_mass_mₑ": 3.9, "effective_density_of_valence_states_at_300_K_per_cm3": 1.9e+20, "valence_top_at": "A", "distance_to_the_next_valence_band_of_its_spin_eV": 0.88}, "ground_state": {"method": "r²SCAN+rVV10", "program": "dft", "energy_above_hull_meV_per_atom": 0, "magnetic_order": "antiferromagnetic", "kind_of_order_is_decided_in_this_method": false}, "notes_on_the_results": {"notes": ["Electrons, whose edge lies at M: 4.52 mₑ in the ab plane and 1900 along c, with a harmonic mean of 6.78. Their density-of-states mass, with all bands and valleys, is 9.65 mₑ. At the edge's own wavevector, the next band of its spin lies 0.47 eV higher. Among the states within 0.1 eV of the edge, that vertical distance falls to about 0.28 eV.", "The gap of these bands, 0.50 eV, is well under HSE06's, 1.11, so their edges may be other states than the real ones, or have other shapes.", "The remaining notes are on the crystal's structure and ground state.", "The magnetic order is undecided, since the lowest states are too close to rank with confidence.", "The gap depends on the order: in r²SCAN+rVV10 and on the same k-points, another state, with a net moment of 1.0 μB per formula unit, has a gap that is 0.12 eV narrower.", "In r²SCAN+rVV10, a gap as narrow as this crystal's is often half the real one, or less."]}, "run_times": {"this_property": ["r²SCAN+rVV10 single point with band energies, 4 runs (22 atoms, 108 k-points, spin-polarised): from 33 s (bands at 24 k-points) to 2.5 min (bands at 320 k-points) on 16 vCPUs (AMD EPYC), summing to 6.4 min.", "BoltzTraP2, band interpolation and Boltzmann transport (22 atoms, 8 bands, 51 irreducible k-points): 4 s on 4 vCPUs (AMD EPYC).", "Together these used 1.7 vCPU-hours."]}}